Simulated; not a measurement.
{"formula": "Ca2AlRhO6", "space_group": "C2/m", "property": "orbital make-up of the electronic states", "method": {"name": "r²SCAN, with Löwdin's projections of the states", "program": "our DFT code", "known_error": "In our tests on 61 crystals, our DFT code and VASP agreed within 0.05 eV on a centre and 1 point on a share nine times in ten, but another choice of orbitals often changes a share by 10 to 60% of itself, and typically moves a centre by 0.1 eV, or by 0.3 for an early metal's d and 0.7 for a metal's p."}, "notes": ["Our DFT code projects the states on free atoms' orbitals, made orthogonal by Löwdin's method, and our own script averages over energy, so counts and shares are approximate.", "A shell's centre is the mean energy of the middle 80% of its filled states, over all its element's atoms, and its marks are the means around their 10% and 90% points. Its count includes its share of the bonds, so a formally empty shell has one too.", "What a shell has below the lowest energy that is counted, as in the 2s bands of N, O and F, is left out, so its count can be short.", "Energies are from the Fermi level, and states are counted down to −12 eV. A shell may have gaps between its marks, so its centre is a mean and needn't be a level. Weight in a distant band can pull a mark far out, and the centre too.", "Densities of states are of both spins, and are converged to about 5%, except beside narrow peaks and in dips. Those at the Fermi level are averaged over about 0.1 eV, so beside a steep edge they take in its tail.", "The rest of the states lies in shells that aren't named, such as most elements' outer s, or in no orbital, as between the atoms. Most metals' empty p shells aren't projected on, so their neighbours' counts and shares take in part of that weight.", "The empty d shell of Ca is projected on for the shares, and not for the counts.", "The d shell of Ca is wide enough to take in part of the neighbours' states, so its weight at the Fermi level can be too high.", "The remaining notes are on the crystal's structure and ground state.", "Without a U, r²SCAN can turn an insulating oxide or halide with moments into a metal.", "r²SCAN can give a metal moments that are too large, or that the real one lacks, and can choose the wrong order."], "caution": "The crystal's structure or ground state is in some doubt; see the notes after the results.", "structure": {"cell": {"a": 9.208, "b": 5.317, "c": 5.376, "beta": 125.7}, "sites": [["Ca", "4i", 0.2507, 0, 0.7602], ["Al", "2a", 0, 0, 0], ["Rh", "2d", 0, 0.5, 0.5], ["O", "4i", 0.2455, 0, 0.3264], ["O", "8j", 0.0439, 0.246, 0.7981]], "relaxed_in": "r²SCAN", "starting_structure": "a calculated one from the Alexandria database"}, "values": {"filled_shells": {"Al 3p": {"electrons_per_atom": 0.6, "centre_eV": -4.95, "lower_mark_eV": -6.6, "upper_mark_eV": -2.2}, "Rh 4d": {"electrons_per_atom": 6.7, "centre_eV": -4.37, "lower_mark_eV": -6.7, "upper_mark_eV": -0.5}, "O 2p": {"electrons_per_atom": 5.1, "centre_eV": -3.13, "lower_mark_eV": -6.1, "upper_mark_eV": -1.1}}, "states_at_the_fermi_level_per_eV_per_atom": 0.32, "mean_states_per_eV_per_atom_in_ranges_from_the_fermi_level": {"−1.5 to 0 eV": 0.5, "−0.3 to 0 eV": 0.3, "0 to 0.3 eV": 0.32, "0 to 1.5 eV": 0.13}, "shares_at_the_fermi_level_percent": {"Rh 4d": 48, "O 2p": 46, "Ca 3d": 2, "Al 3p": 1, "the rest": 3}, "states_at_the_fermi_level_per_eV_per_atom_of_its_element": {"Ca 3d": 0.039, "Al 3p": 0.027, "Rh 4d": 1.56, "O 2p": 0.25}}, "ground_state": {"method": "r²SCAN", "program": "our DFT code", "energy_above_hull_meV_per_atom": 36, "magnetic_order": "ferromagnetic"}, "notes_on_the_results": {"notes": ["Within 1.5 eV of the Fermi level the density of states, per eV and atom and averaged over about 0.1 eV, is highest (1.04) at the lower end of that range. Within 1.5 eV of the Fermi level it is lowest (0.000) at the upper end of that range.", "The remaining notes are on the crystal's structure and ground state.", "The ground state leaves out spin–orbit coupling, which is strong on Rh, and can change or remove the moments, and with them the order and any gap."]}, "run_times": {"this_property": ["Our DFT code, r²SCAN single point with density of states, 2 runs (10 atoms, 9×9×9 k-mesh, 17×17×17 k-mesh for the density of states, spin-polarised): 76 to 98 s each on 16 vCPUs (AMD EPYC).", "Of these, the runs added for the analysis of the shells (methods run: r²SCAN) used 26 vCPU-minutes.", "Of these, the runs added for the analysis of the Fermi level (methods run: r²SCAN) used 20 vCPU-minutes.", "A calculation may also rest on runs that weren't added for it."]}}